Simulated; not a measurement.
{"formula": "Cr2AlB2", "space_group": "P4/mbm", "property": "relaxed structure and formation energy", "method": {"name": "r²SCAN", "program": "dft", "known_error": "On magnetic metals in our tests, it missed measured formation enthalpies by 0.08 eV per atom and volumes by 2% on average. Its competing phases and elements may have used any of our builds. Put on one zero, their energies agreed within 0.13 meV per atom in nine of ten, but about one magnetic run in fifty ended in another state."}, "notes": ["A learned potential took the relaxation's first steps, and DFT finished it. No distortion of lower symmetry was looked for, except any that an order of spins or orbitals brings, so the crystal may be unstable against one.", "The hull is built from a list of measured and predicted phases of these elements, in the same method. Most of those were relaxed by a learned potential and then loosely by DFT, which in a few left the potential's cell as it was.", "In our tests the cohesive energies of 22 transition metals missed by 0.4 eV per atom on average, and a compound carries its elements' errors in proportion.", "The states at the Fermi level are averaged over about 0.1 eV.", "r²SCAN puts the magnetic metals Cr, Fe and Co too low in energy beside many of their compounds, so one that has been made can seem unstable, most of all where that element is among its competing phases. In our tests, the formation energies of CoSb, Co₂P, Zr₂Co, HfCo₂, FeGe, FeSi and Cr₃Si lay about 0.1 to 0.2 eV per atom above measured ones, but those of Pt's alloys with Cr or Fe (CrPt₃, FePt, FePt₃ and Fe₃Pt) lay about as far below."], "caution": "Some of these results are doubtful; see the notes after them.", "values": {"formation_energy_eV_per_atom": -0.369, "energy_above_hull_meV_per_atom": 23, "cohesive_energy_eV_per_atom": 4.96, "band_gap_eV": 0.0, "states_at_fermi_level_per_eV_per_atom": 0.42, "unenhanced_sommerfeld_coefficient_mJ_per_K2_per_mol_of_atoms": 1.0, "density_g_per_cm3": 5.58, "volume_Å3_per_atom": 9.08, "magnetic_order": "antiferromagnetic", "kind_of_order_is_decided_in_this_method": true, "net_moment_μB_per_formula_unit": 0.0, "dimensions_of_bonding": 3, "is_polar": false, "nearest_neighbours_Å": {"B–B": 1.78, "Cr–B": 2.18, "Al–B": 2.24}, "neighbours": {"Cr": "6 B (4 at 2.18 and 2 at 2.24 Å), 4 Al at 2.53 Å and 7 Cr (1 at 2.70, 4 at 2.92 and 2 at 2.93 Å)", "Al": "4 B at 2.24 Å and 8 Cr at 2.53 Å", "B": "1 B at 1.78 Å, 6 Cr (4 at 2.18 and 2 at 2.24 Å) and 2 Al at 2.24 Å"}, "shortest_distances_of_other_pairs_Å": {"Al–Al": 2.93}, "lowest_mixture_of_other_formulas": [{"formula": "Cr4AlB4", "space_group": "Immm", "share_of_atoms": 0.6, "formation_energy_eV_per_atom": -0.415, "structure_is_from": "our own calculations"}, {"formula": "CrAlB", "space_group": "Cmcm", "share_of_atoms": 0.4, "formation_energy_eV_per_atom": -0.326, "structure_is_by_analogy": true}], "energy_above_that_mixture_meV_per_atom": 11}, "structure": {"cell": {"a": 5.568, "c": 2.928}, "sites": [["Cr", "4g", 0.1717, 0.6717, 0], ["Al", "2b", 0, 0, 0.5], ["B", "4h", 0.3869, 0.8869, 0.5]], "relaxed_in": "r²SCAN", "before_relaxation": {"source": "a calculated one from the Alexandria database", "space_group": "P4/mbm", "cell": {"a": 5.59, "c": 2.94}, "sites": [["Cr", "4g", 0.1723, 0.6723, 0], ["Al", "2b", 0, 0, 0.5], ["B", "4h", 0.3871, 0.8871, 0.5]]}}, "notes_on_the_results": {"notes": ["The formation energy is relative to antiferromagnetic bcc Cr, fcc Al and α-rhombohedral B.", "The crystal lies 23 meV per atom above another structure of this formula, one from the Materials Project in space group Cmmm. That structure has a formation energy of −0.391 eV per atom and 9.4 Å³ per atom, and is listed with 5 atoms in its primitive cell. On its own mesh of k-points, that structure's gap is zero in r²SCAN. The Materials Project or the COD lists a sample in that space group.", "DFT often gives a metal weak moments that the real one lacks, so this one's may not be real."]}, "run_times": {"relaxation_and_ground_state": ["The learned potential PET-OMat, first guess at the structure, which DFT may not use (10 atoms): 7 s on 4 vCPUs (Intel Xeon).", "r²SCAN single point, 14 runs (10 atoms): from 4 s (90 k-points, spin-polarised) to 16 s (450 k-points, spin-polarised, light settings) on 4 vCPUs (AMD EPYC), summing to 2.2 min.", "r²SCAN single point, 11 runs (spin-polarised): from 5 s (20 atoms, 250 k-points, light settings) to 14 s (20 atoms, 252 k-points, light settings) on 16 vCPUs (AMD EPYC), summing to 87 s.", "r²SCAN relaxation, 5 runs (10 atoms, spin-polarised): from 9 s (400 k-points, 6 steps) to 19 s (980 k-points, 5 steps) on 16 vCPUs (AMD EPYC), summing to 63 s.", "r²SCAN single point with band energies (10 atoms, 980 k-points, bands at 385 k-points, spin-polarised): 11 s on 16 vCPUs (AMD EPYC).", "Together these used 52 vCPU-minutes."]}}